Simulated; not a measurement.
{"formula": "Ag2Au7", "space_group": "P-62m", "property": "relaxed structure and formation energy", "method": {"name": "r²SCAN", "program": "dft", "known_error": "On alloys and other crystals with few anions or none in our tests, it missed measured formation enthalpies by 0.05 eV per atom and volumes by 1.5% on average. Its competing phases and elements may have used any of our builds. Put on one zero, their energies agreed within 0.13 meV per atom in nine of ten, but about one magnetic run in fifty ended in another state."}, "notes": ["A learned potential took the relaxation's first steps, and DFT finished it. No distortion of lower symmetry was looked for, except any that an order of spins or orbitals brings, so the crystal may be unstable against one.", "The values with spin–orbit coupling rest on a further run, with no atom moved. All the others leave it out.", "The hull is built from a list of measured and predicted phases of these elements, in the same method. Most of those were relaxed by a learned potential and then loosely by DFT, which in a few left the potential's cell as it was.", "In our tests the cohesive energies of 22 transition metals missed by 0.4 eV per atom on average, and a compound carries its elements' errors in proportion.", "The states at the Fermi level are averaged over about 0.1 eV.", "A label such as Au1 counts that element's sites, in the structure's order.", "The formation energy is relative to fcc Ag and fcc Au."], "caution": "Some of these results are doubtful; see the notes after them.", "structure": {"cell": {"a": 8.02, "c": 2.846}, "sites": [["Ag", "2c", "1/3", "2/3", 0], ["Au", "1b", 0, 0, 0.5], ["Au", "3f", 0.3093, 0, 0], ["Au", "3g", 0.637, 0, 0.5]], "relaxed_in": "r²SCAN", "before_relaxation": {"source": "a calculated one from the Alexandria database", "space_group": "P-62m", "cell": {"a": 8.079, "c": 2.886}, "sites": [["Ag", "2c", "1/3", "2/3", 0], ["Au", "1b", 0, 0, 0.5], ["Au", "3f", 0.3087, 0, 0], ["Au", "3g", 0.6374, 0, 0.5]]}}, "values": {"formation_energy_eV_per_atom": -0.011, "energy_above_hull_meV_per_atom": 42, "cohesive_energy_eV_per_atom": 3.31, "band_gap_eV": 0.0, "states_at_fermi_level_per_eV_per_atom": 0.25, "unenhanced_sommerfeld_coefficient_mJ_per_K2_per_mol_of_atoms": 0.6, "density_g_per_cm3": 16.7, "volume_Å3_per_atom": 17.61, "magnetic_order": "none", "formation_energy_with_spin_orbit_eV_per_atom": -0.008, "band_gap_with_spin_orbit_eV": 0.0, "states_at_fermi_level_with_spin_orbit_per_eV_per_atom": 0.26, "dimensions_of_bonding": 3, "is_polar": false, "nearest_neighbours_Å": {"Ag–Au": 2.77, "Au–Au": 2.85}, "neighbours": {"Ag": "9 Au (3 at 2.77 and 6 at 2.93 Å) and 2 Ag at 2.85 Å", "Au1": "11 Au (2 at 2.85, 6 at 2.86 and 3 at 2.91 Å)", "Au2": "2 Ag at 2.77 Å and 10 Au at 2.85 to 3.07 Å [anticuboctahedron]", "Au3": "9 Au at 2.85 to 3.07 Å and 4 Ag at 2.93 Å"}, "lowest_mixture_of_other_formulas": [{"formula": "AgAu3", "space_group": "Pm-3m", "share_of_atoms": 0.8, "formation_energy_eV_per_atom": -0.06, "structure_is_from": "the Materials Project"}, {"formula": "AgAu8", "space_group": "I4/mmm", "share_of_atoms": 0.2, "formation_energy_eV_per_atom": -0.028, "structure_is_from": "Alexandria"}], "energy_above_that_mixture_meV_per_atom": 42}, "notes_on_the_results": {"notes": ["Another structure of this formula, one from Alexandria in space group P-31m, lies 30 meV per atom below the crystal. That structure has a formation energy of −0.041 eV per atom and 17.4 Å³ per atom, and is listed with 9 atoms in its primitive cell. On its own mesh of k-points, that structure's gap is zero in r²SCAN.", "No lower state came from starting with parallel spins."]}, "run_times": {"relaxation_and_ground_state": ["The learned potential PET-MAD, first guess at the structure, which DFT may not use (9 atoms): 11 s on 4 vCPUs (AMD EPYC).", "r²SCAN single point, 5 runs (9 atoms): from 18 s (72 k-points, spin-polarised) to 36 s (612 k-points) on 4 vCPUs (Intel Xeon), summing to 2.2 min.", "r²SCAN relaxation (9 atoms, 325 k-points, 5 steps): 43 s on 4 vCPUs (Intel Xeon).", "r²SCAN relaxation (9 atoms, 612 k-points, 4 steps): 13 s on 16 vCPUs (Intel Xeon).", "r²SCAN single point with band energies (9 atoms, 350 k-points, bands at 138 k-points): 15 s on 16 vCPUs (Intel Xeon).", "r²SCAN single point with density of states (9 atoms, 160 k-points, 1,280-point k-mesh for the density of states): 36 s on 4 vCPUs (Intel Xeon).", "r²SCAN+SOC single point with density of states (9 atoms, 160 k-points, 1,280-point k-mesh for the density of states): 33 s on 16 vCPUs (Intel Xeon).", "Together these used 31 vCPU-minutes."]}}